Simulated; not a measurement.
{"formula": "CuFe(NO)(CN)5", "space_group": "I4mm", "property": "a calculation that gave no result", "of": {"calculation": "magnetocrystalline anisotropy", "settings": {"functional": "r2SCAN", "self-consistent": false}}, "method": {"name": "magnetocrystalline anisotropy, for the crystal as relaxed in r²SCAN", "program": "dft"}, "notes": ["The remaining notes are on the crystal's structure and ground state.", "r²SCAN can choose the wrong magnetic order, or give one to a crystal that really has none."], "caution": "The crystal's structure or ground state is in some doubt; see the notes after the results.", "structure": {"cell": {"a": 7.081, "c": 10.929}, "sites": [["Cu", "2a", 0, 0, 0], ["Fe", "2a", 0, 0, 0.481], ["C", "2a", 0, 0, 0.3044], ["C", "8c", 0.1908, 0.1908, 0.4711], ["O", "2a", 0, 0, 0.7342], ["N", "2a", 0, 0, 0.1986], ["N", "2a", 0, 0, 0.6311], ["N", "8c", 0.194, 0.194, 0.9748]], "relaxed_in": "r²SCAN", "starting_structure": "a calculated one from the Materials Project"}, "ground_state": {"method": "r²SCAN", "program": "dft", "energy_above_hull_meV_per_atom": 553, "magnetic_order": "antiferromagnetic"}, "notes_on_the_results": {"notes": ["The anisotropy is not settled, since second variation couldn't be solved, and self-consistent runs alone aren't made for an order of so low a symmetry. The finest k-mesh has 24 points, with a smearing of 0.05 eV.", "The remaining notes are on the crystal's structure and ground state.", "The spins lie 7.1 Å or more apart and hardly couple, so they would be paramagnetic at all but the lowest temperatures.", "Without a U, the gap in r²SCAN of a compound with moments on an open d shell can be several times too narrow."]}, "run_times": {"this_calculation": ["r²SCAN single point with force-theorem magnetic anisotropy, stopped by an error (28 atoms, 24 k-points, spin-polarised): 2.8 min on 16 vCPUs (Intel Xeon).", "r²SCAN single point (28 atoms, 24 k-points, spin-polarised): 60 s on 16 vCPUs (Intel Xeon).", "pymatgen, Ewald sums of magnetic dipoles: 1 s on 4 vCPUs (AMD EPYC).", "Together these used 60 vCPU-minutes."]}}